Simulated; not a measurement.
{"formula": "Mn2Al3Si3O11(OH)3", "space_group": "P2_1/m", "property": "relaxed structure and ground state", "method": {"name": "rev-vdW-DF2", "program": "VASP 6.6.1", "in_general": "The crystal is relaxed with density functional theory in VASP, a plane-wave PAW code, using rev-vdW-DF2, a nonlocal van der Waals functional, with spin. DFT starts from a learned potential's guess (PET-MAD or PET-OMat) where that lies near the starting structure, and from the starting structure too where the guess goes far. A few collinear magnetic orders are tried wherever a moment survives, and the relaxation keeps the starting symmetry unless such an order lowers it. All this is at 0 K, for perfectly ordered crystals, without zero-point energy, spin–orbit coupling or a Hubbard U. VASP gives the energies, forces and stresses, and our own optimiser moves the atoms and the cell, with the stress corrected for the finite cutoff.", "caveats": ["This functional's exchange is a GGA's, which makes a magnetic insulator's gap far too narrow, or closes it. In our test rev-vdW-DF2 gave NiCl₂ 1.0 eV, where HSE06 gave 4.2.", "This is ideal sursassite. The mineral also holds some Ca, Mg and Fe."]}, "notes": ["This functional's exchange is a GGA's, which makes a magnetic insulator's gap far too narrow, or closes it. In our test rev-vdW-DF2 gave NiCl₂ 1.0 eV, where HSE06 gave 4.2."], "structure": {"cell": {"a": 8.678, "b": 5.777, "c": 9.704, "beta": 109.11}, "sites": [["Mn", "2e", 0.2477, 0.25, 0.3283], ["Mn", "2e", 0.3341, 0.25, 0.688], ["Al", "2a", 0, 0, 0], ["Al", "2b", 0.5, 0, 0], ["Al", "2c", 0, 0, 0.5], ["H", "2e", 0.055, 0.25, 0.7353], ["H", "2e", 0.2102, 0.25, 0.97], ["H", "2e", 0.4465, 0.25, 0.1777], ["Si", "2e", 0.6553, 0.25, 0.4873], ["Si", "2e", 0.7069, 0.25, 0.8052], ["Si", "2e", 0.8067, 0.25, 0.1946], ["O", "2e", 0.0592, 0.25, 0.6321], ["O", "2e", 0.089, 0.25, 0.9234], ["O", "2e", 0.4109, 0.25, 0.067], ["O", "2e", 0.4912, 0.25, 0.3492], ["O", "2e", 0.572, 0.25, 0.8938], ["O", "2e", 0.5881, 0.25, 0.6313], ["O", "2e", 0.9108, 0.25, 0.0804], ["O", "2e", 0.9508, 0.25, 0.3605], ["O", "4f", 0.1846, 0.5149, 0.17], ["O", "4f", 0.229, 0.5125, 0.5008], ["O", "4f", 0.3093, 0.521, 0.8311]], "relaxed_in": "rev-vdW-DF2", "starting_structure": "a measured one from the Crystallography Open Database", "before_relaxation": {"space_group": "P2_1/m", "cell": {"a": 8.709, "b": 5.794, "c": 9.779, "beta": 108.95}, "sites": [["Mn", "2e", 0.2283, 0.25, 0.3252], ["Mn", "2e", 0.33, 0.25, 0.6869], ["Al", "2a", 0, 0, 0], ["Al", "2b", 0.5, 0, 0], ["Al", "2c", 0, 0, 0.5], ["H", "2e", 0.06, 0.25, 0.731], ["H", "2e", 0.2068, 0.25, 0.966], ["H", "2e", 0.44, 0.25, 0.176], ["Si", "2e", 0.6545, 0.25, 0.4941], ["Si", "2e", 0.7065, 0.25, 0.8067], ["Si", "2e", 0.8072, 0.25, 0.1917], ["O", "2e", 0.0627, 0.25, 0.631], ["O", "2e", 0.0879, 0.25, 0.9272], ["O", "2e", 0.4152, 0.25, 0.0706], ["O", "2e", 0.4888, 0.25, 0.3565], ["O", "2e", 0.5714, 0.25, 0.8935], ["O", "2e", 0.5893, 0.25, 0.6366], ["O", "2e", 0.9141, 0.25, 0.0807], ["O", "2e", 0.9487, 0.25, 0.3515], ["O", "4f", 0.1858, 0.5177, 0.1668], ["O", "4f", 0.2399, 0.5132, 0.4995], ["O", "4f", 0.3093, 0.5246, 0.837]]}}, "values": {"volume_Å3_per_atom": 9.19, "density_g_per_cm3": 3.63, "formation_energy_eV_per_atom": -2.445, "band_gap_eV": 2.29, "least_direct_gap_eV": 2.29, "magnetic_order": "antiferromagnetic", "net_spin_moment_μB_per_formula_unit": 0.0, "largest_atomic_spin_moment_μB": 4.15}, "measured": ["The calculation began from the structure of COD 9013690 (Nagashima et al., American Mineralogist, 2009, doi:10.2138/am.2009.3223)."], "notes_on_the_results": {"notes": ["Relaxed Mn₂Al₃Si₃O₁₁(OH)₃: space group P2_1/m, 50 atoms in the primitive cell, 9.19 Å³ per atom, 3.63 g/cm³", "Neighbours: Mn1 has 6 O (5 at 2.06 to 2.30 and 1 at 2.70 Å) [MnO₆ octahedron, uneven bonds, angles 68 to 104°; 3 more O at 3.12 to 3.19 Å]. Mn2 has 7 O at 2.15 to 2.44 Å. Al1 and Al2 have 6 O at 1.85 to 1.99 Å [AlO₆ octahedron, angles 82 to 98°]. Al3 has 6 O (2 at 1.89, 2 at 1.93 and 2 at 1.99 Å) [AlO₆ octahedron, angles 82 to 98°]. H1 has 1 O at 1.01 Å, and faces 1 O at 1.75 Å (O–H···O 169°). H2 and H3 have 1 O at 1.00 to 1.02 Å, and face 1 O at 1.58 to 1.69 Å (O–H···O 173 to 177°). Si1, Si2 and Si3 have 4 O at 1.60 to 1.68 Å [SiO₄ tetrahedron, angles 103 to 114°]. O1 has 1 H at 1.01 Å, 2 Al at 1.89 Å (Al–O–Al 100°) and 1 Mn at 2.27 Å. O2 and O3 have 1 H at 1.00 to 1.02 Å and 2 Al at 1.85 to 1.90 Å (Al–O–Al 99 to 102°). O4 has 1 H at 1.58 Å on another atom, 1 Si at 1.60 Å and 1 Mn at 2.06 Å (Si–O–Mn 133°). O5 has 1 Si at 1.66 Å, 2 Al at 1.99 Å and 1 Mn at 2.36 Å. O6 has 2 Si at 1.67 and 1.68 Å (125° apart) and 1 Mn at 2.44 Å. O7 has 1 Si at 1.64 Å and 2 Al at 1.92 Å. O8 has 1 Si at 1.68 Å, 2 Al at 1.93 Å and 1 Mn at 2.70 Å. O9 and O11 have 1 Si at 1.62 to 1.63 Å, 1 Al at 1.89 to 1.91 Å and 1 Mn at 2.11 to 2.15 Å. O10 has 1 Si at 1.68 Å, 1 Al at 1.99 Å (Si–O–Al 127°) and 2 Mn at 2.30 and 2.31 Å. The shortest Al–Al distance is 2.89 Å, Si–Si 2.97 Å, Al–Si 3.00 Å, Mn–Si 3.06 Å, Mn–Al 3.22 Å and Mn–Mn 3.32 Å.", "Formation energy: −2.445 eV per atom, from antiferromagnetic γ-Mn (space group I4/mmm, not its usual form), fcc Al (space group Fm-3m), H₂ molecules, Si (space group Fd-3m) and O₂ molecules.", "Magnetism: antiferromagnetic, with no net moment. Spins are opposed in all of the Mn1–Mn2 pairs at 3.32 Å and in none at 4.68 Å. The spins form alternating (001) layers, 3.3 to 5.9 Å apart. The moments within atomic spheres, whose radii are about 0.4 of each atom's shortest bond and so grow with it, are Mn1 ±4.04, Mn2 ±4.15, O4 ±0.05, O9 ±0.03, O11 ±0.04 μB. A doubled cell would be over our limit of 80 atoms, so spins that are one cell apart were parallel in every start.", "This is the lowest state found from four collinear starts. On the structure relaxed from parallel spins, rougher runs with fewer k-points give the states these energies in meV per Mn, by the share of Mn1–Mn2 pairs that are opposed: this order (all at 3.32 Å and none at 4.68 Å), −9.6; all at 3.32 Å and all at 4.68 Å, −7.8; none at 3.32 Å and all at 4.68 Å, −4.4; parallel, 0. With the full k-points, and relaxed only where that promised a gain, this state lies 9.6 meV per Mn below parallel spins. Relaxing this order promised next to no gain, so its structure is the one to which the parallel start relaxed.", "Band gap (rev-vdW-DF2): 2.29 eV, direct, at the zone-boundary point k = (0.5, 0, 0). The conduction bands are as low at the zone-boundary point k = (0, 0, 0.5), to within 0.01 eV. Here k is in the reciprocal axes of the conventional cell."]}, "run_times": {"this_calculation": ["The learned potential PET-OMat, first guess at the structure, which DFT may not use (50 atoms): 17 s on 4 vCPUs (AMD EPYC).", "VASP, rev-vdW-DF2 single point, 8 runs (50 atoms, spin-polarised): from 2.0 min (12 k-points, light settings) to 12 min (48 k-points) on 32 vCPUs, summing to 45 min.", "The learned potential PET-OMat, finite-difference Hessian to precondition DFT's relaxation (50 atoms): 20 s on 4 vCPUs (AMD EPYC).", "VASP, rev-vdW-DF2 relaxation (50 atoms, 12 k-points, spin-polarised, 4 steps): 14 min on 32 vCPUs (AMD EPYC).", "VASP, rev-vdW-DF2 single point with band energies (50 atoms, 48 k-points, bands at 108 k-points, spin-polarised): 34 min on 32 vCPUs (Intel Xeon).", "Together these used 50 vCPU-hours."]}}